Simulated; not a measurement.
{"formula": "Rb2Co(SO4)2·6H2O", "space_group": "P2_1/c", "property": "effective masses", "method": {"name": "r²SCAN+U without spin–orbit coupling or phonons, as the bare bands' conductivity masses, averaged over each edge's carriers at 300 K", "program": "The DFT code and BoltzTraP2 26.3.1"}, "notes": ["A carrier's mass is the harmonic mean over directions.", "The distance to the next band is the least at one k-point, among the states within 0.1 eV of the edge.", "A density-of-states mass is that of one band with both spins which would hold as many carriers.", "The moments are held in their order, which a real crystal may have lost at 300 K. Another order, even of nearly the same energy, can halve or double a heavy mass.", "Values are capped at 50 mₑ. A heavier mass is only rough, and the interpolation's noise can make it far too light.", "These masses can depend strongly on the U, and with the same U two codes differed by a quarter in one of our tests. Real carriers in such a crystal may hop as small polarons, which are left out.", "Coordinates of k are in the reciprocal axes of the conventional cell.", "The remaining notes are on the crystal's structure and ground state.", "In our tests on oxides, the gap in r²SCAN with a U missed measured ones by 0.5 eV on average, and was about as often too wide as too narrow.", "r²SCAN+U can choose the wrong magnetic order, or give one to a crystal that really has none."], "caution": "Some of these results are doubtful; see the notes after them.", "values": {"electron_mass_mₑ": "over 50", "electron_masses_by_direction_mₑ": {"at 14° from c": "over 50", "at 14° from the normal to the bc plane": "over 50", "along b": "over 50"}, "electron_density_of_states_mass_mₑ": 22, "effective_density_of_conduction_states_at_300_K_per_cm3": 2.6e+21, "conduction_bottom_at": "zone-boundary point k = (0, 0.5, 0.5)", "distance_to_the_next_conduction_band_of_its_spin_eV": 0.0, "distance_to_the_conduction_bottom_of_the_other_spin_eV": 0.94, "hole_mass_mₑ": "over 50", "hole_masses_by_direction_mₑ": {"along c": 34, "normal to the bc plane": "over 50", "along b": "over 50"}, "hole_density_of_states_mass_mₑ": 15, "effective_density_of_valence_states_at_300_K_per_cm3": 1.5e+21, "valence_top_at": "zone-boundary point k = (0.5, 0, 0)", "distance_to_the_next_valence_band_of_its_spin_eV": 0.0, "distance_to_the_valence_top_of_the_other_spin_eV": 0.32}, "structure": {"cell": {"a": 6.246, "b": 12.376, "c": 9.16, "beta": 105.53}, "sites": [["Rb", "4e", 0.3434, 0.1531, 0.6322], ["Co", "2a", 0, 0, 0], ["H", "4e", 0.0175, 0.6881, 0.649], ["H", "4e", 0.078, 0.5979, 0.7738], ["H", "4e", 0.0859, 0.1256, 0.2473], ["H", "4e", 0.3169, 0.0912, 0.2194], ["H", "4e", 0.3256, 0.644, 0.5259], ["H", "4e", 0.3372, 0.5622, 0.3985], ["S", "4e", 0.2734, 0.6369, 0.0952], ["O", "4e", 0.0168, 0.1134, 0.8286], ["O", "4e", 0.0605, 0.6752, 0.121], ["O", "4e", 0.1631, 0.1123, 0.1691], ["O", "4e", 0.2306, 0.5722, 0.9549], ["O", "4e", 0.2982, 0.5681, 0.4951], ["O", "4e", 0.3935, 0.5683, 0.2247], ["O", "4e", 0.4157, 0.7312, 0.0856]], "relaxed_in": "r²SCAN+U (U = 2.3 eV on Co)", "starting_structure": "a measured one from the Crystallography Open Database"}, "ground_state": {"method": "r²SCAN+U", "program": "dft", "energy_above_hull_meV_per_atom": 0, "magnetic_order": "ferromagnetic", "kind_of_order_is_decided_in_this_method": false}, "notes_on_the_results": {"notes": ["The conduction band comes within 0.02 eV of its bottom at the zone-boundary point k = (0.5, 0, 0) too.", "Electrons, whose edge lies at the zone-boundary point k = (0, 0.5, 0.5): 4100 mₑ at 14° from c, 5700 at 14° from the normal to the bc plane and 39000 along b, with a harmonic mean of 6700. Their band comes within 0.02 eV of that edge at the zone-boundary point k = (0.5, 0, 0), where the gap counts as direct. Their density-of-states mass, that of one band with both spins which would hold as many carriers as all their valleys do, is 22.1 mₑ. Two bands of one spin meet at the edge, to within 5 meV. The other spin's edge lies about 0.94 eV higher.", "Holes, whose edge lies at the zone-boundary point k = (0.5, 0, 0): 34.5 mₑ along c, 630 normal to the bc plane and 2400 along b, with a harmonic mean of 97. Their density-of-states mass, that of one band with both spins which would hold as many carriers as all their valleys do, is 15.4 mₑ. At the edge's own wavevector, the next band of its spin lies 0.01 eV lower. Among the states within 0.1 eV of the edge, that vertical distance falls to zero. The other spin's edge lies about 0.32 eV lower.", "A check of the slopes at some points suggests that the interpolation makes the electrons about 8% too heavy.", "The remaining notes are on the crystal's structure and ground state.", "The magnetic order is undecided, since the lowest states are too close to rank with confidence."], "on_the_method": {"known_error": "We have no test on magnets or on bands as narrow as its electrons' and holes', whose masses depend strongly on the functional and the U, and whose real carriers often hop as small polarons."}}, "run_times": {"this_property": ["r²SCAN+U single point with band energies, 5 runs (62 atoms, 63 k-points, spin-polarised): from 44 s (bands at 1 k-point) to 3.9 min (bands at 320 k-points) on 16 vCPUs (AMD EPYC), summing to 11 min.", "BoltzTraP2, band interpolation and Boltzmann transport (62 atoms, 8 bands, 32 irreducible k-points): 3 s on 4 vCPUs (AMD EPYC).", "Together these used 2.8 vCPU-hours."]}}